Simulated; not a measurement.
{"material": "amorphous Ta₈₉Hf₁₁ oxide", "nominal_atomic_percent": {"Hf": 3.19, "O": 70.97, "Ta": 25.83}, "how_its_cells_were_made": "The learned potential PET-MAD-S 1.6 cooled 6 melts of about 100 atoms (starting temperature 3800 to 4500 K) at 84 to 99 K/ps, with its pressure corrected to DFT's, to 45% of their starting temperature, and then to 300 K in a few ps. VASP, in r²SCAN+rVV10 without spin, then relaxed each glass's atoms and volume at 0 K. Springs kept the hot anions from pairing. So fast a quench leaves more disorder than a real glass has, and the composition may really crystallise or unmix.", "cell": "Number 5 of 6. One cell's values scatter about the glass's.", "atoms_in_the_cell": {"Hf": 3, "O": 71, "Ta": 26}, "structure": {"method": "A learned potential's quench, last relaxed in r²SCAN+rVV10 by our DFT code.", "cubic_cell_side_angstrom": 11.125, "positions_angstrom": {"Hf": [[4.55, 6.25, 2.27], [2.12, 5.24, 4.37], [4.09, 6.36, 9.72]], "O": [[5.16, 8.95, 7.3], [2.19, 1.26, 8.12], [3.26, 7.26, 8.01], [8.22, 2.66, 4.55], [0.64, 6.27, 3.16], [2.35, 3.18, 4.56], [6.21, 1.73, 3.4], [3.81, 6.4, 4.12], [5.06, 10.5, 3.63], [9.33, 7.57, 2.68], [0.37, 2.04, 6.13], [1.66, 3.81, 7.35], [6.05, 4.13, 5.02], [0.45, 4.64, 0.84], [6.11, 7.41, 2.88], [3.46, 5.2, 6.12], [8.48, 6.87, 7.47], [0.54, 10.48, 6.53], [11.06, 4.79, 5.21], [4.3, 2.73, 6.79], [2.99, 7.61, 1.8], [2.7, 5.05, 2.3], [9.87, 7.72, 9.91], [8.07, 5.71, 4.5], [9.08, 3.84, 10.22], [10.82, 5.33, 8.13], [9.43, 3.05, 7.59], [2.34, 5.87, 10.81], [4.27, 10.97, 8.31], [8.88, 0.49, 5.8], [0.27, 0.4, 10.99], [1.8, 6.98, 5.56], [7.14, 8.32, 5.43], [6.26, 10.12, 9.85], [1.78, 10.0, 9.12], [6.92, 1.33, 8.37], [10.33, 7.37, 5.36], [6.92, 3.91, 7.67], [9.99, 2.23, 1.25], [9.27, 6.0, 0.67], [8.94, 1.25, 9.83], [7.68, 0.64, 1.17], [7.47, 10.53, 3.56], [0.3, 8.2, 7.52], [2.87, 0.11, 2.89], [9.52, 9.89, 0.83], [2.74, 9.17, 6.39], [10.56, 9.77, 4.48], [7.6, 9.52, 7.74], [7.59, 8.09, 0.26], [5.68, 4.56, 2.45], [9.5, 4.53, 2.92], [6.13, 7.31, 9.14], [0.23, 1.13, 3.64], [7.66, 3.63, 1.58], [5.15, 1.68, 1.03], [3.2, 0.32, 11.05], [4.62, 4.89, 8.59], [4.17, 4.2, 0.24], [4.54, 8.59, 4.84], [1.8, 2.71, 10.23], [1.86, 9.14, 4.06], [5.63, 9.7, 1.35], [2.71, 0.73, 5.29], [2.1, 2.54, 1.78], [5.57, 6.44, 6.52], [0.3, 7.89, 0.83], [6.11, 0.31, 6.06], [4.03, 8.56, 9.99], [5.12, 6.79, 0.35], [6.59, 3.32, 10.25]], "Ta": [[10.67, 0.33, 5.32], [6.18, 10.8, 8.03], [1.51, 6.65, 1.4], [1.85, 0.64, 10.02], [0.64, 8.68, 5.63], [10.97, 3.86, 6.83], [9.56, 0.67, 0.33], [3.72, 7.18, 6.07], [3.31, 10.17, 4.49], [9.58, 4.19, 0.92], [6.79, 7.81, 7.42], [1.97, 1.65, 3.39], [6.09, 0.34, 1.99], [2.21, 3.89, 0.42], [5.28, 4.39, 6.83], [5.88, 8.61, 10.91], [9.45, 8.0, 0.73], [9.83, 6.25, 3.91], [7.29, 0.91, 4.79], [5.84, 3.4, 0.77], [6.28, 8.89, 3.96], [2.49, 2.23, 6.65], [7.4, 4.12, 3.67], [8.03, 2.85, 8.91], [3.31, 9.33, 8.36], [10.17, 7.06, 8.24]]}}, "density": {"method": "The volume that VASP's r²SCAN+rVV10 gave after the learned potential's quench.", "known_error": "It was 4% from the measured density (root mean square) in 45 oxide glasses and dense films.", "g_per_cm3": 7.69}, "thermal_conductivity": {"method": "Calculated by the harmonic theory of Allen and Feldman, in r²SCAN+rVV10 without spin, by our plane-wave PAW DFT code. That relaxed the cell's atoms again at its volume, to 0.003 eV/Å, and found its force constants by perturbation theory, at 500 eV and Γ. They were interpolated to 4×4×4 wavevectors, with the long-ranged forces of the Born charges. A mode's diffusivity sums its couplings to the others by the heat flux, and we gave that sum's delta function a Gaussian's standard deviation of 1.1 meV, which is four spacings of the lower half of the modes. The modes have Bose–Einstein statistics, and the structure is frozen at every temperature. Anharmonicity, the long free paths of sound waves, any electrons' heat and a film's interfaces are left out.", "known_error": "It usually reads low, and it failed its check on films. For about 55 bulk oxide glasses at room temperature, it gave a median 0.8 of the measured value, and 0.65 to 1.1 for eight in ten. About a quarter of those were measured as diffusivities, which we multiplied by our own heat capacities. For 19 oxide and nitride films the median was 0.8 too, but that range was 0.5 to 1.6, and it predicted the changes between one laboratory's films no better than assuming none. In–Zn and In–Ga–Zn oxides read 0.45 to 0.75, and no oxide of Hf or Zr could be checked. Other temperatures are nearly unchecked, and the cold values can be much lower still, as Si₃N₄'s was at 100 K.", "at_300_k_w_per_m_k": 0.68, "along_x_y_and_z_at_300_k_w_per_m_k": [0.631, 0.733, 0.677], "by_temperature_w_per_m_k": {"100 K": 0.352, "150 K": 0.474, "200 K": 0.563, "250 K": 0.63, "300 K": 0.68, "400 K": 0.747, "500 K": 0.787, "600 K": 0.812}}, "dielectric_response": {"method": "Perturbation theory in r²SCAN+rVV10 by our DFT code, on a shifted 2×2×2 mesh, with the ions' part from the harmonic modes at Γ. One soft mode can dominate that part in a cell.", "known_error": "These weren't themselves checked against measurements. In 356 oxide cells both constants were a median 2% above those of a method in VASP, whose static constant erred by about 25% against measured oxides. That one was 1.6 to 1.8 times too high for five of nine films with much La or Zr, and only 0.4 to 0.6 of the four highest measured constants, those of Nb₂O₅, SrTa₂O₆, LaLuO₃ and a bismuth borate.", "electronic_dielectric_constant": 4.28, "static_dielectric_constant": 19.9, "mean_born_charges_e": {"Hf": 5.24, "O": -2.47, "Ta": 6.13}}, "run_times": ["r²SCAN+rVV10 relaxation, perturbation theory with a field and Allen–Feldman sums in our DFT code (100 atoms): 709 s on 16 vCPUs (AMD EPYC)."]}